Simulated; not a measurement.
{"step": "N2* → 2 N*", "face": "ScSi(010)", "about": "Part of a network of reactions for the thermal atomic layer deposition of ScSi on itself. The slab was cut from the crystal at rev-vdW-DF2's lattice (a = 3.975, b = 9.870, c = 3.658 Å), and is 7.6 Å thick, with its lowest 50% of atoms held and Sc and Si outermost. In rev-vdW-DF2 it had the lowest surface energy of 26 endings of 9 low-index faces that aren't polar, each in its smallest cell, at chemical potentials midway between those of the film's equilibria with its two neighbouring solids. In rev-vdW-DF2's tests of this slab with Cl, CO and an adatom, a finer k-mesh than the energies' moved an energy of adsorption by up to 0.01 eV (0.6%), a wider cell (where the site was the same) by 0.007 eV (0.3%), and more held layers by 0.02 eV (1.1%), where the percentages are of those energies' mean size. Its low work function can bring the program's warning of density in the vacuum, but 7.5 Å more vacuum moved the energies of HN(CH₃)₂, CH₃ and Br by at most 0.001 eV (0.1% of their binding).", "method": "Plane-wave PAW DFT in our DFT code. rev-vdW-DF2 made the structures and vibrations, from starts that learned potentials proposed, and r²SCAN+rVV10, optB88-vdW and RPBE are single points on those structures. optB88-vdW is close kin to rev-vdW-DF2, so their agreement shows little, and RPBE has no dispersion, so it binds large fragments too weakly. A star marks what is adsorbed. Each fragment is alone in its cell on a clean face, where a film that grows is crowded and rough. Energies are electronic, with no zero-point energy unless they say so. The slab is Sc32Si32, with its lowest 32 atoms held, in a cell of 1.16 nm² by 22.5 Å, with a dipole correction. Its k-mesh is 2×2 shifted for structures and 3×3 for energies, which are extrapolated from a Gaussian smearing of 0.2 eV. Each energy had a search for lower electronic states. rev-vdW-DF2's also tested for a magnet, and the other methods have spin only where it found one. Wavenumbers are with the slab held still, so by the reduced mass the stretch of a bond to one of its atoms is too low, by up to about half where that atom is much the lighter. Reactants and products are each at their lowest found, and apart, from runs that aren't among those timed here. Free molecules and solids were relaxed in rev-vdW-DF2 too, in cells and meshes of their own, and each method has one cutoff for them and the slab. Atoms count as bonded within 1.22 times the sum of their covalent radii plus 0.1 Å, and hollows of different stacking aren't told apart.", "search": "The learned potential PET-MAD began 18 scans and 40 guesses with the bonds half made, and refined the lowest, which it also tried at 24 other places. Another learned potential climbed from 32 copies of the lowest tops. DFT tried 2 of the lowest paths, and a lower one may exist. Moves between sites and conformers are taken to be faster than the step. One calculator jumped between all these structures, which is the likely cause of any warning on its trajectory's energy.", "known_errors": ["Against 15 barriers of small molecules on Ru, Rh, Ir and NiAl, derived from measurements (three are those of functionals that match molecular beams, one of them RPBE), the mean absolute error was 0.41 eV (46% of the mean size) in rev-vdW-DF2, 0.50 (55%) in r²SCAN+rVV10, 0.35 (39%) in optB88-vdW and 0.16 (18%) in RPBE. On average rev-vdW-DF2 put the 7 from the gas 0.56 eV (77%) too low, the 5 splittings on the surface 0.29 eV (31%) too low and the 3 recombinations 0.28 eV (22%) too high. In rev-vdW-DF2, 29 differences between them of over 0.2 eV (0.87 on average) were 58% off, and 86% had the right sign. So rev-vdW-DF2 missed our pass mark (0.2 eV and 25%, with differences under 50% off and 85% right in sign). RPBE met it. Trends between faces are barely tested. No measured case had a halogen, a precursor or a large ligand, or was on Mo or a silicide.", "A random 162 steps were searched again on PET-MAD alone, about three times as hard and from another seed. In rev-vdW-DF2 its top was over 0.1 eV lower (about 14% of a typical barrier) in 24, and that much higher in 11. Only 10 of the lower ones were converged saddles that lead to the products, and those were at most 0.5 eV lower.", "As a test of the program alone, VASP made r²SCAN+rVV10 single points on the same structures for 1099 steps of smaller fragments without spin. Its barriers differed from our DFT code's by a mean 0.004 eV (0.6% of their mean size), and by at most 0.03."], "outcome": "In DFT a rough band between a minimum of the reactants and one of the products showed no saddle above both, so the top is the highest minimum on it.", "top_above_the_reactants_eV": {"r²SCAN+rVV10": 0.07, "optB88-vdW": 0.15, "RPBE": 0.44}, "top_above_the_free_molecule_eV": {"r²SCAN+rVV10": -0.66, "optB88-vdW": -0.67, "RPBE": 0.2, "signs": "differ, but only by RPBE's"}, "reaction_energy_eV": {"rev-vdW-DF2": -1.14, "r²SCAN+rVV10": -1.19, "optB88-vdW": -1.19, "RPBE": -0.78, "range": "0.41 eV, 38% of their mean size (0.05 eV without RPBE)", "signs": "agree"}, "rates": {"about": "By transition-state theory, at kT/h over the highest in free energy of the top and the two sides, with no tunnelling, diffusion or count of equivalent paths. Where two fragments meet, a constant is per site, and is to be multiplied by both coverages. The adsorbate's atoms vibrate harmonically on a rigid slab, with imaginary modes and those under 50 cm⁻¹ raised to that, which understates the entropy of what is loosely bound.", "°C": [200, 300, 400], "forward": {"rev-vdW-DF2_zero_point_change_to_the_top_eV": -0.04, "rev-vdW-DF2_prefactor_over_the_top_at_300_°C_per_s": "3.6e+12", "log10_rate_constant_per_s": {"rev-vdW-DF2": [11.2, 11.5, 11.7], "r²SCAN+rVV10": [12.1, 12.2, 12.3], "optB88-vdW": [11.3, 11.6, 11.8], "RPBE": [8.2, 9.0, 9.6], "range": [3.9, 3.2, 2.7], "range_without_RPBE": [0.9, 0.7, 0.6]}}, "backward": {"rev-vdW-DF2_zero_point_change_to_the_top_eV": 0.0, "rev-vdW-DF2_prefactor_over_the_top_at_300_°C_per_s": "1.5e+13", "log10_rate_constant_per_s": {"rev-vdW-DF2": [-0.7, 1.8, 3.6], "r²SCAN+rVV10": [-0.4, 2.1, 3.8], "optB88-vdW": [-1.2, 1.4, 3.2], "RPBE": [0.1, 2.5, 4.1], "range": [1.3, 1.1, 0.9], "range_without_RPBE": [0.8, 0.7, 0.6]}}, "from_the_gas": {"about": "Of an ideal gas that is trapped at every collision, and then either leaves or takes this step, on 15 sites a nm².", "collisions_per_site_and_s_at_10_Pa": [15000.0, 14000.0, 13000.0], "log10_chance_per_collision": {"rev-vdW-DF2": [0.0, 0.0, 0.0], "r²SCAN+rVV10": [0.0, 0.0, 0.0], "optB88-vdW": [0.0, 0.0, 0.0], "RPBE": [-5.6, -5.1, -4.7], "range": [5.6, 5.1, 4.7], "range_without_RPBE": [0.0, 0.0, 0.0]}}}, "in_rev-vdW-DF2": {"apart": {"N2*": "N to 1 Sc; N to 2 Sc", "N*": "N to 2 Sc and 2 Si"}, "along_the_path": {"before": {"eV_against_the_top_on_the_structures_mesh": 0.0, "parting_N1–N2_Å": 1.59, "bonded": "N to 2 Sc and 1 Si (×2)"}, "top": {"eV_against_the_top_on_the_structures_mesh": 0.0, "parting_N1–N2_Å": 1.59, "bonded": "N to 2 Sc and 1 Si (×2)"}, "after": {"eV_against_the_top_on_the_structures_mesh": -1.71, "parting_N1–N2_Å": 2.9, "bonded": "N to 2 Sc and 1 Si; N to 2 Sc and 2 Si"}}, "at_the_top": {"bonds_to_the_slab_Å": {"N1–Si(s)": [1.86], "N1–Sc(s)": [2.19, 2.19], "N2–Si(s)": [1.86], "N2–Sc(s)": [2.19, 2.19]}, "own_bonds_Å": {"N1–N2": 1.59}, "bader_charge_e": -2.58, "bader_charges_e": {"N1": -1.29, "N2": -1.29}, "work_function_eV": {"clean": 2.93, "with_it": 3.23}, "d_band_centre_of_the_bonded_atoms_when_clean_eV": 1.38, "largest_move_of_a_slab_atom_Å": 0.34, "wavenumbers_cm-1": "272 327 342 425 484 586", "structure_Å": "N1 0.00 0.00 0.92; N2 1.08 1.17 0.92; Si(s) 0.54 0.59 -0.76; Sc(s) -1.98 0.50 0.13; Sc(s) 0.66 -1.93 0.13; Sc(s) 0.42 3.11 0.13; Sc(s) 3.06 0.68 0.13"}}, "notes": ["Another path has a saddle in rev-vdW-DF2, at +0.55 eV from this top.", "No barrier was sought between the gas and its adsorbed state."], "notes_on_the_results": {"doubts": ["The minimum just after the top lies 0.41 eV below the products apart, so the way back from there is that much higher."]}, "run_times": ["a search for a fragment's poses with the learned potential PET-MAD (66 atoms): 66 s on 16 vCPUs (AMD EPYC).", "a search for a step's saddles with the learned potential PET-MAD (66 atoms): 492 s on 16 vCPUs (Intel Xeon).", "rev-vdW-DF2 search for a saddle and its ends in our DFT code, with the learned potential PET-MAD choosing the steps (66 atoms): 1,514 s on 16 vCPUs (Intel Xeon).", "rev-vdW-DF2 relaxation of a slab in our DFT code (64 atoms): 66 s on 16 vCPUs (Intel Xeon).", "rev-vdW-DF2 single point on a slab in our DFT code, with a search for lower electronic states, 3 runs (64 to 66 atoms): 38 to 391 s each on 16 vCPUs (AMD EPYC, Intel Xeon).", "r²SCAN+rVV10 single point on a slab in our DFT code, with a search for lower electronic states, 2 runs (64 to 66 atoms): 114 to 267 s each on 16 vCPUs (Intel Xeon).", "optB88-vdW single point on a slab in our DFT code, with a search for lower electronic states, 2 runs (64 to 66 atoms): 47 to 50 s each on 16 vCPUs (AMD EPYC).", "RPBE single point on a slab in our DFT code, with a search for lower electronic states, 2 runs (64 to 66 atoms): 37 to 60 s each on 16 vCPUs (Intel Xeon).", "searches for saddles and their ends with a learned potential, and not DFT (66 atoms): 32 s on one shared H100.", "rev-vdW-DF2 force constants of an adsorbate by finite differences in our DFT code (66 atoms): 269 s on 16 vCPUs (Intel Xeon)."]}